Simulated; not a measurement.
{"step": "Si3H8* → SiH3SiH2* + SiH3*", "covered_by": "(Cp)*, 3 in the cell, or 1.9 a nm²", "abbreviations": {"Cp": "cyclopentadienyl, C5H5"}, "face": "CoSi(100)", "about": "Part of a network of reactions for the thermal atomic layer deposition of CoSi on itself. The slab was cut from the crystal at rev-vdW-DF2's lattice (a = 4.419 Å), and is 7.5 Å thick, with its lowest 50% of atoms held and Co and Si outermost. In rev-vdW-DF2 it had the lowest surface energy, by only 1 to 3%, of 29 endings of 6 low-index faces that aren't polar, each in its smallest cell, at chemical potentials midway between those of the film's equilibria with its two neighbouring solids. In rev-vdW-DF2's tests of this slab with Cl, CO and an adatom, a finer k-mesh than the energies' moved an energy of adsorption by up to 0.008 eV (0.5%), a wider cell (where the site was the same) by 0.005 eV (0.3%), and more held layers by 0.01 eV (0.7%), where the percentages are of those energies' mean size. The clean slab has no moment in rev-vdW-DF2, but r²SCAN+rVV10 has a magnetic state that is 20 meV an atom lower, which isn't used.", "method": "Plane-wave PAW DFT in our DFT code. rev-vdW-DF2 made the structures and vibrations, from starts that learned potentials proposed, and r²SCAN+rVV10, optB88-vdW and RPBE are single points on those structures. optB88-vdW is close kin to rev-vdW-DF2, so their agreement shows little. RPBE has no dispersion, so it binds large fragments too weakly, to the slab and to each other. A star marks what is adsorbed. Energies are electronic, with no zero-point energy unless they say so. PET-MAD ran with D3 dispersion. The slab is Co64Si64, with its lowest 64 atoms held, in a cell of 1.56 nm² by 25 Å, with a dipole correction. Its k-mesh is 2×2 shifted for structures and 2×2 shifted for energies, which are extrapolated from a Gaussian smearing of 0.2 eV. Each energy had a search for lower electronic states. rev-vdW-DF2's also tested for a magnet, and the other methods have spin only where it found one. In a bond or a structure the slab's atoms are marked (s) and the layer's (l), and z is from the slab's highest atom under the layer alone. Atoms count as bonded within 1.22 times the sum of their covalent radii plus 0.1 Å, and hollows of different stacking aren't told apart. Wavenumbers are with the slab held still, so by the reduced mass the stretch of a bond to one of its atoms is too low, by up to about half where that atom is much the lighter. The layer is held still too, so the stretch of a heavy atom's bond to one of its light atoms can be several times too low. The layer's copies are spectators, and whatever the equation names is added to them. Every structure has that same count, which stay whole on the slab but are arranged anew, and its energy is taken against the layer alone, as its own search arranged it, which needn't be the lowest way. What is added can squeeze the spectators into the rest of a small cell, which can cost more than on a wide face at this coverage. Only a metal atom that is added, bare or in a complex, may bond to spectators, and not if one of its ligands is their like. Any other bond to one counts as another species, and so as another step. Whether such a layer would form, or last at a process's temperature, isn't tested here. Each reactant and product is at its lowest found, in a cell of its own with the whole layer. But Si3H8* was sought by landing the free molecule, so a lower form may lie behind a barrier. A path may pass through such a form, and the values still count from the given one.", "the_layer_alone_in_rev-vdW-DF2": {"copies_by_their_bonds": {"C to 1 Co (×2); C to 1 Si": 3}}, "search": "The learned potential PET-MAD began 18 scans and 40 guesses with the bonds half made, tried tops in 64 further arrangements of the spectators, and refined the lowest. DFT tried 3 of its lowest paths, and a lower one may exist. Moves between sites, of the spectators too, are taken to be faster than the step.", "known_errors": ["Against 15 barriers of small molecules on Ru, Rh, Ir and NiAl, derived from measurements (three are those of functionals that match molecular beams, one of them RPBE), the mean absolute error was 0.41 eV (46% of the mean size) in rev-vdW-DF2, 0.50 (55%) in r²SCAN+rVV10, 0.35 (39%) in optB88-vdW and 0.16 (18%) in RPBE. On average rev-vdW-DF2 put the 7 from the gas 0.56 eV (77%) too low, the 5 splittings on the surface 0.29 eV (31%) too low and the 3 recombinations 0.28 eV (22%) too high. In rev-vdW-DF2, 29 differences between them of over 0.2 eV (0.87 on average) were 58% off, and 86% had the right sign. So rev-vdW-DF2 missed our pass mark (0.2 eV and 25%, with differences under 50% off and 85% right in sign). RPBE met it. Trends between faces are barely tested. No measured case had a halogen, a precursor or a large ligand, or was on Mo or a silicide.", "That check is of clean faces. Among spectators only two values were checked, water's binding among O on Ru and CO's barrier to burning among O on Rh (with 0.44 of a layer, against the measured 0.5), and the mean absolute error was 0.18 eV (20% of the mean size) in rev-vdW-DF2, 0.33 (37%) in r²SCAN+rVV10, 0.18 (21%) in optB88-vdW and 0.27 (30%) in RPBE. These are too few for a pass.", "A lower arrangement may exist. A fragment that is no step's reactant has seldom had such a start.", "Of 161 random states and tops on covered faces, a search twice as long from another seed found one lower by over 0.1 eV for 29 (18%), by 1.12 eV at most, and only a higher one for 25. It found one for 1 of the 2 that had none.", "In 14 random cases with no spin in the narrower cells, VASP's r²SCAN+rVV10 gave the saddles' heights over their two ends within 0.008 eV of this program's on average (1.0% of their mean size), and 0.04 eV at worst."], "outcome": "The top is a saddle that was converged on DFT's forces, with a negative curvature along its mode. DFT relaxations from its two sides gave the structures before and after it. Those could stop at 0.05 eV/Å, so either may be a shelf and no true minimum.", "top_above_the_reactants_eV": {"covered": {"rev-vdW-DF2": 0.41, "r²SCAN+rVV10": 0.5, "optB88-vdW": 0.35, "RPBE": 0.33, "range": "0.17 eV, 43% of their mean size (0.15 eV without RPBE)"}, "clean": {"rev-vdW-DF2": 0.4, "r²SCAN+rVV10": 0.49, "optB88-vdW": 0.37, "RPBE": 0.44}}, "top_above_the_free_molecule_eV": {"covered": {"rev-vdW-DF2": -2.71, "r²SCAN+rVV10": -3.12, "optB88-vdW": -2.46, "RPBE": -1.01, "range": "2.11 eV, 91% of their mean size (0.66 eV without RPBE)", "signs": "agree"}, "clean": {"rev-vdW-DF2": -3.07, "r²SCAN+rVV10": -3.52, "optB88-vdW": -2.78, "RPBE": -1.66}}, "top_above_the_products_eV": {"covered": {"rev-vdW-DF2": 1.18, "r²SCAN+rVV10": 1.36, "optB88-vdW": 1.02, "RPBE": 1.23, "range": "0.34 eV, 28% of their mean size (0.34 eV without RPBE)"}, "clean": {"rev-vdW-DF2": 0.73, "r²SCAN+rVV10": 0.91, "optB88-vdW": 0.56, "RPBE": 0.7}}, "reaction_energy_eV": {"covered": {"rev-vdW-DF2": -0.77, "r²SCAN+rVV10": -0.86, "optB88-vdW": -0.66, "RPBE": -0.9, "range": "0.24 eV, 30% of their mean size (0.20 eV without RPBE)", "signs": "agree"}, "clean": {"rev-vdW-DF2": -0.33, "r²SCAN+rVV10": -0.43, "optB88-vdW": -0.19, "RPBE": -0.26}}, "rise_of_the_top_from_the_clean_face_eV": {"rev-vdW-DF2": 0.36, "r²SCAN+rVV10": 0.4, "optB88-vdW": 0.32, "RPBE": 0.65, "range": "0.33 eV, 76% of their mean size (0.08 eV without RPBE)", "signs": "agree"}, "entrance": "PET-MAD pressed the molecule through the layer onto the slab and lifted it off in several ways, and DFT relaxed only the highest point of the lowest one or two, with the height of its centre held and springs that keep its bonds from stretching far, which can raise it. A point whose layer then moved by over 0.8 Å is passed over, so the easiest way in may be lower. It lay 5.0 Å from the slab, and at -0.25 eV against the free molecule in rev-vdW-DF2. So no clear barrier over the gas was seen, but the potential may hide one further in.", "rates": {"about": "By transition-state theory, at kT/h over the highest in free energy of the top and the two sides, with no tunnelling, diffusion or count of equivalent paths. Where two fragments meet, a constant is per site, and is to be multiplied by both coverages. The adsorbate's atoms vibrate harmonically on a rigid slab, with imaginary modes and those under 50 cm⁻¹ raised to that, which understates the entropy of what is loosely bound. They leave out the layer's own vibrations and the entropy of its arrangements.", "°C": [200, 300, 400], "forward": {"rev-vdW-DF2_zero_point_change_to_the_top_eV": -0.03, "rev-vdW-DF2_prefactor_over_the_top_at_300_°C_per_s": "8.1e+12", "log10_rate_constant_per_s": {"rev-vdW-DF2": [8.8, 9.5, 10.1], "r²SCAN+rVV10": [7.9, 8.8, 9.4], "optB88-vdW": [9.4, 10.0, 10.5], "RPBE": [9.7, 10.3, 10.7], "range": [1.8, 1.5, 1.3], "range_without_RPBE": [1.5, 1.2, 1.1]}}, "backward": {"rev-vdW-DF2_zero_point_change_to_the_top_eV": -0.01, "rev-vdW-DF2_prefactor_over_the_top_at_300_°C_per_s": "7.8e+12", "log10_rate_constant_per_s": {"rev-vdW-DF2": [0.4, 2.6, 4.2], "r²SCAN+rVV10": [-1.5, 1.1, 2.9], "optB88-vdW": [2.1, 4.1, 5.4], "RPBE": [-0.1, 2.2, 3.9], "range": [3.6, 3.0, 2.5], "range_without_RPBE": [3.6, 3.0, 2.5]}}, "from_the_gas": {"about": "Of an ideal gas that is trapped at every collision, and then either leaves or takes this step, on 15 sites a nm². It assumes a free way to where the path begins, which may be a ready hole in the layer, so the real chance may be orders of magnitude lower.", "collisions_per_site_and_s_at_10_Pa": [8400.0, 7600.0, 7000.0], "log10_chance_per_collision_if_the_way_in_is_free": {"rev-vdW-DF2": [0.0, 0.0, 0.0], "r²SCAN+rVV10": [0.0, 0.0, 0.0], "optB88-vdW": [0.0, 0.0, 0.0], "RPBE": [0.0, 0.0, -0.1], "range": [0.0, 0.0, 0.1], "range_without_RPBE": [0.0, 0.0, 0.0]}}}, "in_rev-vdW-DF2": {"apart": {"Si3H8*": "Si to 1 Co; H to 1 Co (×3); Si to 1 Co and 1 Si (×2)", "SiH3SiH2*": "Si to 2 Co and 3 Si; H to 1 Co (×2); Si to 1 Co and 1 Si", "SiH3*": "Si to 2 Co and 2 Si; H to 1 Co"}, "along_the_path": {"before": {"eV_against_the_top_on_the_structures_mesh": -0.42, "parting_Si5–Si8_Å": 2.68, "bonded": "Si to 1 Co; H to 1 Co (×3); Si to 1 Co and 1 Si (×2)"}, "top": {"eV_against_the_top_on_the_structures_mesh": 0.0, "parting_Si5–Si8_Å": 3.57, "bonded": "Si to 1 Co; H to 1 Co (×3); Si to 1 Co and 2 Si; Si to 1 Co and 1 Si"}, "after": {"eV_against_the_top_on_the_structures_mesh": -0.16, "parting_Si5–Si8_Å": 4.21, "bonded": "Si to 1 Co; H to 1 Co (×3); Si to 1 Co and 1 Si (×2)"}}, "at_the_top": {"bonds_to_the_slab_Å": {"Si1–Co(s)": [2.28], "H4–Co(s)": [1.51], "Si5–Co(s)": [2.17], "Si5–Si(s)": [2.71, 2.91], "H7–Co(s)": [1.51], "Si8–Si(s)": [2.31], "Si8–Co(s)": [2.35], "H11–Co(s)": [1.56]}, "own_bonds_Å": {"Si1–H2": 1.51, "Si1–H3": 1.51, "Si1–H4": 1.87, "Si1–Si5": 2.39, "Si5–H6": 1.51, "Si8–H9": 1.5, "Si8–H10": 1.5, "Si8–H11": 1.69}, "bader_charge_e": -0.03, "bader_charges_e": {"Si1": 1.61, "Si5": 0.92, "Si8": 1.61}, "work_function_eV": {"the_layer_alone": 4.33, "with_it": 4.51}, "wavenumbers_cm-1": "127i 111 131 164 181 250 297 316 327 368 411 418 422 468 480 536 573 641 648 675 717 764 897 917 1143 1695 1864 1884 2031 2048 2058 2109 2131", "to_the_nearest_spectators_Å": ["H11–H(l) 2.07", "H10–H(l) 2.23", "H9–H(l) 2.32"], "structure_Å": "Si1 0.00 0.00 2.01; H2 -1.01 0.66 2.91; H3 0.63 -1.04 2.90; H4 -1.21 -1.25 1.32; Si5 1.82 1.53 1.78; H6 2.45 1.85 3.11; H7 2.84 3.08 1.17; Si8 -0.41 4.32 1.91; H9 0.68 4.65 2.89; H10 -1.62 3.93 2.70; H11 -0.69 5.92 1.43; Co(s) -0.75 -0.72 -0.03; Si(s) 0.72 0.88 -0.84; Si(s) 3.37 0.26 -0.05; Co(s) 2.43 2.41 -0.11; Si(s) 0.24 3.31 -0.06; Co(s) -0.71 5.53 -0.08; H(l) -1.30 7.02 3.08; H(l) -3.77 3.86 2.10; H(l) 2.71 5.67 2.39"}}, "notes": ["Some of the clean face's values are from a cell of another width."], "doubts": ["Some of these results are doubtful; see the notes after them."], "notes_on_the_results": {"doubts": ["In rev-vdW-DF2 1 of 4 starts of Si3H8* didn't stay as they were. The lowest of those became SiH3SiH2SiH2* + H*, 0.04 eV below the given state, which may be short-lived.", "On PET-MAD 21 of 56 starts of Si3H8* broke up, so it may split where it reaches the slab, as most of those starts put it in a ready hole in the layer. Its state is only the lowest that stayed whole.", "In rev-vdW-DF2 2 of 4 starts of Si3H8* on the clean face didn't stay as they were. The lowest of those became SiH3SiH2SiH2* + H*, 0.19 eV above the given state, which may be short-lived.", "On PET-MAD 58 of 112 starts of Si3H8* on the clean face broke up, so it may split as it lands. Its state is only the lowest that stayed whole."]}, "run_times": ["a search for a fragment's layers with the learned potential PET-MAD (228 atoms): 5,561 s on 16 vCPUs (AMD EPYC).", "anneals by molecular dynamics, and relaxations with a learned potential, and not DFT (158 atoms): 165 s on one shared H100.", "relaxations with a learned potential, and not DFT (158 atoms): 2 s on one shared H100.", "rev-vdW-DF2 relaxation of a slab in our DFT code, 4 runs (158 atoms): 248 to 273 s each on 16 vCPUs (AMD EPYC).", "rev-vdW-DF2 single point on a slab in our DFT code, with a search for lower electronic states, 3 runs (158 to 169 atoms): 77 to 3,069 s each on 16 vCPUs (AMD EPYC, Intel Xeon).", "a search for a fragment's poses with the learned potential PET-MAD (139 atoms): 1,536 s on 16 vCPUs (AMD EPYC).", "a search for a step's saddles with the learned potential PET-MAD, 2 runs (139 to 169 atoms): 1,565 to 2,184 s each on 16 vCPUs (AMD EPYC).", "a search for a fragment's poses among spectators with the learned potential PET-MAD (169 atoms): 1,435 s on 16 vCPUs (AMD EPYC).", "rev-vdW-DF2 search for a saddle and its ends in our DFT code, with the learned potential PET-MAD choosing the steps (169 atoms): 1,125 s on 16 vCPUs (AMD EPYC).", "r²SCAN+rVV10 single point on a slab in our DFT code, with a search for lower electronic states, 2 runs (158 to 169 atoms): 296 to 388 s each on 16 vCPUs (AMD EPYC, Intel Xeon).", "optB88-vdW single point on a slab in our DFT code, with a search for lower electronic states, 2 runs (158 to 169 atoms): 68 to 69 s each on 16 vCPUs (AMD EPYC).", "RPBE single point on a slab in our DFT code, with a search for lower electronic states, 2 runs (158 to 169 atoms): 32 to 49 s each on 16 vCPUs (AMD EPYC).", "rev-vdW-DF2 force constants of an adsorbate by finite differences in our DFT code, 2 runs (169 atoms): 877 to 1,449 s each on 16 vCPUs (AMD EPYC, Intel Xeon)."]}